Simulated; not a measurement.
{"formula": "Sn(SO4)2", "space_group": "P2_1/c", "property": "Mössbauer parameters", "of": {"nucleus": "119Sn"}, "method": {"name": "r²SCAN", "program": "dft", "known_error": "In our tests its isomer shifts missed 27 measured ones by 0.12 mm/s on average, and its splittings were typically a quarter off, and too large for tin(II)."}, "notes": ["The parameters are for atoms at rest. Velocities are for the γ ray of 23.87 keV. The splitting has the sign of eQVzz, for the excited level's tabulated quadrupole moment Q of −132 mb (Stone, IAEA, INDC(NDS)-0833, 2021). A site's number counts its element's sites in the structure's order.", "The isomer shift is against CaSnO₃ or SnO₂, from the density at the nucleus by a straight line that is fitted to the measured shifts of 27 sites. How well it ranks similar crystals hasn't been tested.", "Spin–orbit coupling is left out, which can move the gradients at and beside Sn. In our tests it moved some heavy elements' by next to nothing, and Bi's in Bi₂Se₃ by over half.", "The remaining notes are on the crystal's structure and ground state.", "The gap in r²SCAN is typically 20 to 30% too narrow, by our tests."], "values": {"sites": {"Sn1": {"isomer_shift_mm_per_s": -0.23, "quadrupole_splitting_mm_per_s": 0.28, "Vzz_1e21_V_per_m2": -3.14, "asymmetry": 0.65, "Vzz_axis": "at 31° to its shortest bond (to O)"}, "Sn2": {"isomer_shift_mm_per_s": -0.16, "quadrupole_splitting_mm_per_s": 0.16, "Vzz_1e21_V_per_m2": -1.84, "asymmetry": 0.65, "Vzz_axis": "at 53° to its shortest bond (to O)"}}, "mean_isomer_shift_mm_per_s": -0.19}, "structure": {"cell": {"a": 5.067, "b": 10.72, "c": 10.722, "beta": 92.04}, "sites": [["Sn", "2a", 0, 0, 0], ["Sn", "2d", 0.5, 0, 0.5], ["S", "4e", 0.0117, 0.1883, 0.4685], ["S", "4e", 0.4847, 0.0398, 0.8031], ["O", "4e", 0.0023, 0.6772, 0.163], ["O", "4e", 0.0626, 0.6867, 0.4813], ["O", "4e", 0.1665, 0.6007, 0.9633], ["O", "4e", 0.204, 0.0237, 0.8422], ["O", "4e", 0.2839, 0.161, 0.5245], ["O", "4e", 0.3442, 0.0305, 0.103], ["O", "4e", 0.4442, 0.6668, 0.7107], ["O", "4e", 0.4972, 0.5365, 0.1864]], "relaxed_in": "r²SCAN", "starting_structure": "a calculated one from the Open Quantum Materials Database"}, "ground_state": {"method": "r²SCAN", "program": "dft", "energy_above_hull_meV_per_atom": 0, "magnetic_order": "none"}, "notes_on_the_results": {"notes": ["By Löwdin's projections, Sn1's valence shell holds 0.75 s and 1.34 p electrons, of which the p orbital along the axis of Vzz holds 0.46 electrons, and the two across it 0.44 each on average; Sn2's valence shell holds 0.76 s and 1.35 p electrons, of which the p orbital along the axis of Vzz holds 0.46 electrons, and the two across it 0.45 each on average. These counts move charge from anions to cations, so they compare only between sites with like neighbours, and to about 0.03 electron. In our tests an imbalance of under 0.2 electron followed the gradient poorly. In a few test crystals an s electron was worth about +3.6 mm/s of shift, and a p electron −0.4."]}, "run_times": {"this_property": ["r²SCAN single point with electric field gradients (44 atoms, 72 k-points): 25 s on 16 vCPUs (AMD EPYC).", "r²SCAN single point (44 atoms, 72 k-points): 30 s on 16 vCPUs (AMD EPYC).", "Together these used 15 vCPU-minutes."]}}